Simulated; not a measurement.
{"property": "hyperfine couplings of a paramagnetic defect, as ESR and ENDOR would see them", "host": "α-Al₂O₃", "formula": "Al2O3", "defect": "Cl on a site of O next to Ge on a site of Al", "symbol": "Cl_O–Ge_Al", "charge": -1, "spin_S": "1/2", "method": "Every coupling is calculated by DFT, and not measured, in the plane-wave PAW program VASP 6.6.1 (a patched build), with the tensors as in Szász, Hornos, Marsman and Gali (Phys. Rev. B 88, 075202). Each is under its method's name: the screened hybrid HSE06; DD-PBE0, an unscreened hybrid with a share of 1/ε∞ = 0.322 of exact exchange (with ε∞ from r²SCAN in our DFT code); the meta-GGA r²SCAN; or the GGA PBEsol. With less exact exchange a trapped carrier tends to spread further. The cell has 190 sites, on r²SCAN's lattice from our DFT code, with the Γ point alone, a cutoff of 400 eV and the PAW files Al_GW, Cl_GW, Ge_d_GW and O. The starting structure and the spin came from an earlier search over sites, shapes and spins, in r²SCAN and HSE06 in our DFT code. HSE06 relaxed it at that spin, aiming at forces under 0.05 eV/Å. Each method was then made self-consistent at that one structure and spin, from HSE06's orbitals. The contact term includes VASP's perturbative term for the core's polarisation at O, which VASP finds with a GGA's potential in every method. It leaves out the frozen core's polarisation at Al, Cl and Ge. The calculation is scalar-relativistic, with no spin–orbit coupling, and so has no g shift and no orbital term. It has no vibrations either. Nuclear spins, moments and abundances are from EasySpin's table, after Stone (IAEA INDC(NDS)-0658 and 0650).", "lab_check": "For nuclei other than transition-metal guests' own, the method passed its check against 73 measured couplings of 45 centres: HSE06's median error in a coupling's size was 7%, with 65 within 30%. DD-PBE0's was 7%, r²SCAN's 10% and PBEsol's 19%. HSE06's median error in 16 measured quadrupole couplings' sizes was 8%, and 58 of 71 centres had the point group of their source's model. Signs weren't checked, and many of the measured values were read from abstracts or from others' tables. Another 8 measured centres have no finished calculation.", "known_error": "In tests in HSE06 on a few centres, the largest coupling of the atom with the most spin changed by up to 7% in a cell twice as large (5 centres, in SiC, AlN, Si₃N₄ and HfO₂), by up to 3% with a higher cutoff and finer grids (9 centres), and by under 1% when relaxed further (10). In the first two of those tests, weaker couplings changed by up to 11% and 6%. All of those were at the Γ point. For five more centres in smaller cells of InGaZnO₄, In₂O₃ and ZnO, three of them at a mean-value point, the higher cutoff and finer grids changed none by over 4%. In narrower gaps the spin reaches further, and the errors are larger: for Se⁺ in Si, in PBEsol, 512 sites on a mesh changed the nearest Si's coupling by about 20%, and a weaker one by over a factor of two. Each PAW file was tested on a few small radicals or free ions, against all-electron X2C in PySCF in the same functional, with the coupling's operator by our own code. Each isotope below has VASP's error in a for the worst test with s-like spin, and for the worst with pure p or d spin, whose a comes from polarisation alone, where there was such a test. Those errors are percentages of the all-electron HSE06 value, and a positive one lies on the side away from zero. With p or d spin, much of r²SCAN's and PBEsol's difference from HSE06 in a is this error in the core's treatment, so b and the atoms' spins compare the functionals more fairly. The field gradients weren't tested in that way. Quadrupole couplings of B, Zn, Ga, Ge and In may be somewhat off. Searching 61 defects again, with three times the random moves, found a lower state at 7 of their 183 stable charges (4%).", "definitions": "Couplings are for H = S·A·I, with the state's whole spin S, and include the sign of the isotope's magnetic moment. The isotropic part a is the contact term. The axial part b is half of the dipolar principal value of largest size, so an axial tensor has a + 2b along its axis and a − b across it. At g = 2, 28.0 MHz splits a line by 1 mT. Vzz is the electric field gradient's principal value of largest size, and η is |Vxx − Vyy|/|Vzz|. In the methods other than HSE06, b and Vzz are from the principal values whose axes lie nearest to HSE06's. An atom's spin is the net spin, in electrons, of all the space that is nearer to it than to any other atom, so a vacancy's is shared among its neighbours. The parts by angular momentum are those within its PAW sphere, which misses much of a diffuse orbital and can take in some of a neighbour's. Places are in Å from the defect's middle. They and the axes are in the Cartesian frame of the primitive cell below. A small v is a vacancy.", "notes": ["The quadrupole coupling of Al may be somewhat too small, through its PAW file."], "structure_in_HSE06": {"in_words": "One Cl lies on a 4-fold site of O, with 3 Al at 2.12 to 2.22 Å, 1 Ge at 2.65 Å and 4 O at 2.70 to 2.74 Å. One Ge lies 0.89 Å from a 6-fold site of Al, with 3 O at 2.01 to 2.10 Å and 1 Cl at 2.65 Å. Those two atoms are 2.65 Å apart.", "atoms_as_element_x_y_z_spin": ["Cl 0.79 -0.03 1.06 0.06", "Ge -0.79 0.03 -1.06 0.54", "O -2.79 0.09 -1.04 0.03", "O 0.15 -1.79 -1.04 0.02", "O 0.44 1.72 -1.11 0.01", "Al 1.77 -1.57 2.14 0.01", "Al 1.81 1.62 0.14 0.00", "Al -0.92 -0.02 2.48 0.00"]}, "spin_on_all_atoms_by_element": {"HSE06": {"Al": 0.09, "Cl": 0.06, "Ge": 0.54, "O": 0.31}, "DD-PBE0": {"Al": 0.09, "Cl": 0.06, "Ge": 0.55, "O": 0.31}, "r²SCAN": {"Al": 0.09, "Cl": 0.06, "Ge": 0.54, "O": 0.31}, "PBEsol": {"Al": 0.1, "Cl": 0.06, "Ge": 0.5, "O": 0.33}}, "isotopes": {"⁷³Ge": {"I": "9/2", "γ/2π_MHz/T": -1.49, "Q_barn": -0.19, "natural_abundance_percent": 7.73, "tests_on_radicals": {"with s-like spin": {"all_electron_a_in_HSE06_MHz": -209, "VASP's_error_percent": {"HSE06": -3, "r²SCAN": -4, "PBEsol": 0}}, "with pure p spin": {"all_electron_a_in_HSE06_MHz": -60.2, "VASP's_error_percent": {"HSE06": -12, "r²SCAN": -18, "PBEsol": 1}}, "VASP's_error_in_b_in_HSE06_percent": -1}}, "³⁵Cl": {"I": "3/2", "γ/2π_MHz/T": 4.177, "Q_barn": -0.0817, "natural_abundance_percent": 75.78, "tests_on_radicals": {"with s-like spin": {"all_electron_a_in_HSE06_MHz": 75.1, "VASP's_error_percent": {"HSE06": 2, "r²SCAN": -10, "PBEsol": 9}}, "with pure p spin": {"all_electron_a_in_HSE06_MHz": -17.0, "VASP's_error_percent": {"HSE06": -28, "r²SCAN": 82, "PBEsol": -97}}, "VASP's_error_in_b_in_HSE06_percent": 0}}, "¹⁷O": {"I": "5/2", "γ/2π_MHz/T": -5.774, "Q_barn": -0.0256, "natural_abundance_percent": 0.038, "tests_on_radicals": {"with s-like spin": {"all_electron_a_in_HSE06_MHz": -275, "VASP's_error_percent": {"HSE06": 3, "r²SCAN": 15, "PBEsol": 6}}, "with pure p spin": {"all_electron_a_in_HSE06_MHz": -58.8, "VASP's_error_percent": {"HSE06": 5, "r²SCAN": 69, "PBEsol": 19}}, "VASP's_error_in_b_in_HSE06_percent": 2}}, "²⁷Al": {"I": "5/2", "γ/2π_MHz/T": 11.103, "Q_barn": 0.1466, "natural_abundance_percent": 100.0, "tests_on_radicals": {"with s-like spin": {"all_electron_a_in_HSE06_MHz": 640, "VASP's_error_percent": {"HSE06": -1, "r²SCAN": -5, "PBEsol": 0}}, "with pure p spin": {"all_electron_a_in_HSE06_MHz": -118, "VASP's_error_percent": {"HSE06": 4, "r²SCAN": 11, "PBEsol": -4}}, "VASP's_error_in_b_in_HSE06_percent": 0}}}, "about_the_shells": "No symmetry was imposed on the runs. The approximate point group has those of the crystal's operations that keep the nearby atoms within 0.07 Å (0.2 Å in a flexible network, if its bonds match), and the main spins and their couplings within 15%, in HSE06 or on a mesh if one was run. Spins and tensors are averaged over it, since the supercell and its k-point often have less symmetry than the defect. Where they split like nuclei by more than that, the group found is too low. A shell is the nuclei of one element that lie about as far from the defect's middle and whose principal values match within about 5% of the largest, by symmetry or by chance. Its values are their mean, and its place, neighbours and axis are those of one of them. Only the defect's own atoms, those with the most spin and the most strongly coupled are given, and none that lies nearly as close to the defect's image in the next cell. The values are for one frozen structure, whose spin can be gathered on fewer atoms than ESR finds. A real centre that hops or tunnels between like distortions shows their average, and one on another of the host's sites may differ.", "approximate_point_group": "C1", "shells": [{"nucleus": "⁷³Ge", "count": 1, "role": "the defect's own and the one with the most spin in HSE06", "place_Å": "-0.79 0.03 -1.06", "neighbours": "3 O at 2.01 to 2.10 Å and 1 Cl at 2.65 Å", "spin_on_each_atom": {"HSE06": 0.54, "DD-PBE0": 0.546, "r²SCAN": 0.538, "PBEsol": 0.502}, "spin_in_its_sphere_in_HSE06": {"s": 0.007, "p": 0.386, "d": 0.004}, "isotropic_a_MHz": {"PBEsol": -9.11}, "axial_b_MHz": {"HSE06": -43.2, "DD-PBE0": -43.8, "r²SCAN": -43.9, "PBEsol": -40.3}, "principal_values_in_HSE06_MHz": [67.5, 67.5, -62.2], "axis_of_b_in_HSE06": "-0.02 0.05 1.00", "quadrupole_coupling_eQVzz/h_MHz": {"HSE06": 155, "DD-PBE0": 159, "r²SCAN": 154, "PBEsol": 136}, "η_in_HSE06": 0.11}, {"nucleus": "³⁵Cl", "count": 1, "role": "the defect's own", "place_Å": "0.79 -0.03 1.06", "from_the_nearest_atom_with_the_most_spin_Å": 2.65, "neighbours": "3 Al at 2.12 to 2.22 Å and 1 Ge at 2.65 Å", "spin_on_each_atom": {"HSE06": 0.06, "DD-PBE0": 0.059, "r²SCAN": 0.061, "PBEsol": 0.062}, "spin_in_its_sphere_in_HSE06": {"s": 0.004, "p": 0.014, "d": 0.016}, "isotropic_a_MHz": {"HSE06": 36.2, "DD-PBE0": 37.9, "r²SCAN": 38.0, "PBEsol": 28.5}, "axial_b_MHz": {"HSE06": 4.37, "DD-PBE0": 4.37, "r²SCAN": 4.52, "PBEsol": 4.49}, "principal_values_in_HSE06_MHz": [44.9, 32.1, 31.6], "axis_of_b_in_HSE06": "0.63 0.24 0.74", "quadrupole_coupling_eQVzz/h_MHz": {"HSE06": 16.9, "DD-PBE0": 16.9, "r²SCAN": 16.4, "PBEsol": 16.4}, "η_in_HSE06": 0.92}, {"nucleus": "¹⁷O", "count": 2, "place_Å": "-1.71 -1.47 -3.20", "from_the_nearest_atom_with_the_most_spin_Å": 2.78, "neighbours": "4 Al at 1.87 to 1.99 Å", "spin_on_each_atom": {"HSE06": 0.052, "DD-PBE0": 0.052, "r²SCAN": 0.053, "PBEsol": 0.054}, "spin_in_its_sphere_in_HSE06": {"s": 0.006, "p": 0.026}, "isotropic_a_MHz": {"HSE06": -58.5, "DD-PBE0": -57.9, "r²SCAN": -61.1, "PBEsol": -64.0}, "core's_part_of_a_in_HSE06_MHz": 3.9, "axial_b_MHz": {"HSE06": -6.06, "DD-PBE0": -6.1, "r²SCAN": -6.32, "PBEsol": -5.87}, "principal_values_in_HSE06_MHz": [-70.6, -52.4, -52.4], "axis_of_b_in_HSE06": "0.44 0.74 0.51", "quadrupole_coupling_eQVzz/h_MHz": {"HSE06": 2.46, "DD-PBE0": 2.49, "r²SCAN": 2.37, "PBEsol": 2.24}, "η_in_HSE06": 0.4}, {"nucleus": "¹⁷O", "count": 1, "place_Å": "1.00 -0.12 -3.23", "from_the_nearest_atom_with_the_most_spin_Å": 2.81, "neighbours": "4 Al at 1.86 to 1.99 Å", "spin_on_each_atom": {"HSE06": 0.049, "DD-PBE0": 0.049, "r²SCAN": 0.05, "PBEsol": 0.051}, "spin_in_its_sphere_in_HSE06": {"s": 0.006, "p": 0.023}, "isotropic_a_MHz": {"HSE06": -55.4, "DD-PBE0": -54.7, "r²SCAN": -57.8, "PBEsol": -61.6}, "core's_part_of_a_in_HSE06_MHz": 3.35, "axial_b_MHz": {"HSE06": -5.37, "DD-PBE0": -5.42, "r²SCAN": -5.59, "PBEsol": -5.18}, "principal_values_in_HSE06_MHz": [-66.1, -50.0, -50.0], "axis_of_b_in_HSE06": "0.85 -0.03 -0.52", "quadrupole_coupling_eQVzz/h_MHz": {"HSE06": 2.3, "DD-PBE0": 2.32, "r²SCAN": 2.21, "PBEsol": 2.1}, "η_in_HSE06": 0.3}, {"nucleus": "²⁷Al", "count": 1, "place_Å": "-0.76 -0.01 -3.89", "from_the_nearest_atom_with_the_most_spin_Å": 2.82, "neighbours": "6 O at 1.87 to 2.06 Å", "spin_on_each_atom": {"HSE06": 0.064, "DD-PBE0": 0.063, "r²SCAN": 0.064, "PBEsol": 0.064}, "spin_in_its_sphere_in_HSE06": {"s": 0.005, "p": 0.009, "d": 0.007}, "isotropic_a_MHz": {"HSE06": 45.8, "DD-PBE0": 41.3, "r²SCAN": 47.6, "PBEsol": 70.3}, "axial_b_MHz": {"HSE06": 5.72, "DD-PBE0": 5.7, "r²SCAN": 5.74, "PBEsol": 5.62}, "principal_values_in_HSE06_MHz": [57.2, 40.1, 40.0], "axis_of_b_in_HSE06": "0.01 0.00 1.00", "quadrupole_coupling_eQVzz/h_MHz": {"HSE06": 3.03, "DD-PBE0": 3.1, "r²SCAN": 2.8, "PBEsol": 2.78}, "η_in_HSE06": 0.15}, {"nucleus": "¹⁷O", "count": 1, "place_Å": "-1.58 1.32 1.34", "from_the_nearest_atom_with_the_most_spin_Å": 2.84, "neighbours": "3 Al at 1.78 to 1.88 Å", "spin_on_each_atom": {"HSE06": 0.04, "DD-PBE0": 0.04, "r²SCAN": 0.039, "PBEsol": 0.039}, "spin_in_its_sphere_in_HSE06": {"s": 0.002, "p": 0.016}, "isotropic_a_MHz": {"HSE06": -22.4, "DD-PBE0": -23.2, "r²SCAN": -24.4, "PBEsol": -19.1}, "core's_part_of_a_in_HSE06_MHz": 2.67, "axial_b_MHz": {"HSE06": -3.86, "DD-PBE0": -3.91, "r²SCAN": -4.2, "PBEsol": -3.83}, "principal_values_in_HSE06_MHz": [-30.2, -18.6, -18.5], "axis_of_b_in_HSE06": "-0.28 0.38 0.88", "quadrupole_coupling_eQVzz/h_MHz": {"HSE06": 3.49, "DD-PBE0": 3.52, "r²SCAN": 3.36, "PBEsol": 3.21}, "η_in_HSE06": 0.4}, {"nucleus": "²⁷Al", "count": 1, "place_Å": "1.77 -1.57 2.14", "from_the_nearest_atom_with_the_most_spin_Å": 4.4, "neighbours": "5 O at 1.80 to 1.99 Å and 1 Cl at 2.12 Å", "spin_on_each_atom": {"HSE06": 0.007, "DD-PBE0": 0.007, "r²SCAN": 0.008, "PBEsol": 0.008}, "spin_in_its_sphere_in_HSE06": {"s": 0.002, "p": 0.002, "d": 0.001}, "isotropic_a_MHz": {"HSE06": 15.4, "DD-PBE0": 14.7, "r²SCAN": 15.9, "PBEsol": 17.5}, "axial_b_MHz": {"HSE06": 1.13, "DD-PBE0": 1.11, "r²SCAN": 1.18, "PBEsol": 1.22}, "principal_values_in_HSE06_MHz": [17.7, 14.4, 14.2], "axis_of_b_in_HSE06": "-0.28 0.91 -0.30", "quadrupole_coupling_eQVzz/h_MHz": {"HSE06": -4.85, "DD-PBE0": -4.88, "r²SCAN": -4.71, "PBEsol": -4.75}, "η_in_HSE06": 0.56}, {"nucleus": "¹⁷O", "count": 1, "place_Å": "-1.53 -1.37 1.33", "from_the_nearest_atom_with_the_most_spin_Å": 2.87, "neighbours": "3 Al at 1.78 to 1.88 Å", "spin_on_each_atom": {"HSE06": 0.029, "DD-PBE0": 0.03, "r²SCAN": 0.029, "PBEsol": 0.029}, "spin_in_its_sphere_in_HSE06": {"s": 0.001, "p": 0.011}, "isotropic_a_MHz": {"HSE06": -11.5, "DD-PBE0": -12.2, "r²SCAN": -13.2, "PBEsol": -8.49}, "core's_part_of_a_in_HSE06_MHz": 1.95, "axial_b_MHz": {"HSE06": -2.77, "DD-PBE0": -2.82, "r²SCAN": -3.03, "PBEsol": -2.75}, "principal_values_in_HSE06_MHz": [-17.1, -8.87, -8.68], "axis_of_b_in_HSE06": "0.01 -0.49 0.87", "quadrupole_coupling_eQVzz/h_MHz": {"HSE06": 3.64, "DD-PBE0": 3.66, "r²SCAN": 3.5, "PBEsol": 3.37}, "η_in_HSE06": 0.7}], "agreement_between_methods": {"about": "Each is against HSE06. The overlap is 1 − Σ|s − s′|/Σ(|s| + |s′|) over all atoms, and is 1 where their spins are the same. The counts and the mean are over the shells above that have a principal value of 5 MHz or more in HSE06, and the mean is of the changes' sizes, in the principal value whose axis lies nearest to that of HSE06's largest.", "DD-PBE0": {"overlap_of_the_atoms'_spins": 0.99, "shells_with_the_same_sign_of_a": "8 of 8", "same_strongest_shell": false, "mean_change_in_the_largest_principal_value_percent": 5}, "r²SCAN": {"overlap_of_the_atoms'_spins": 0.99, "shells_with_the_same_sign_of_a": "8 of 8", "same_strongest_shell": false, "mean_change_in_the_largest_principal_value_percent": 7}, "PBEsol": {"overlap_of_the_atoms'_spins": 0.96, "shells_with_the_same_sign_of_a": "7 of 8", "same_strongest_shell": false, "mean_change_in_the_largest_principal_value_percent": 21}}, "host_crystal": {"space_group": "R-3c", "primitive_cell_Å": ["-4.7596 0.0000 0.0000", "2.3798 -4.1219 0.0000", "-2.3798 1.3740 4.3321"], "supercell_matrix": [[-2, -3, -1], [0, 2, -1], [3, 0, -1]], "nearest_image_Å": 12.7}, "run_times": ["a rough start in PBEsol or PBEsol+U, an HSE06 relaxation, and the couplings in HSE06 and then in the three other methods, in VASP (190 atoms): 4,009 s on 16 vCPUs (AMD EPYC)."]}